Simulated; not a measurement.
{"formula": "Ta5P3", "space_group": "Pnma", "property": "orbital make-up of the electronic states", "method": {"name": "r²SCAN, with Löwdin's projections of the states", "program": "our DFT code", "known_error": "In our tests on 61 crystals, our DFT code and VASP agreed within 0.05 eV on a centre and 1 point on a share nine times in ten, but another choice of orbitals often changes a share by 10 to 60% of itself, and typically moves a centre by 0.1 eV, or by 0.3 for an early metal's d and 0.7 for a metal's p."}, "notes": ["Our DFT code projects the states on free atoms' orbitals, made orthogonal by Löwdin's method, and our own script averages over energy, so counts and shares are approximate.", "A shell's centre is the mean energy of the middle 80% of its filled states, over all its element's atoms, and its marks are the means around their 10% and 90% points. Its count includes its share of the bonds, so a formally empty shell has one too.", "Energies are from the Fermi level, and states are counted down to −17 eV. A shell may have gaps between its marks, so its centre is a mean and needn't be a level. Weight in a distant band can pull a mark far out, and the centre too.", "Densities of states are of both spins, and are converged to about 5%, except beside narrow peaks and in dips. Those at the Fermi level are averaged over about 0.1 eV, so beside a steep edge they take in its tail.", "The rest of the states lies in shells that aren't named, such as most elements' outer s, or in no orbital, as between the atoms. Most metals' empty p shells aren't projected on, so their neighbours' counts and shares take in part of that weight.", "These states are calculated without spin–orbit coupling, which would split Ta 5d."], "values": {"filled_shells": {"Ta 5d": {"electrons_per_atom": 4.2, "centre_eV": -3.38, "lower_mark_eV": -8.0, "upper_mark_eV": -0.9}, "P 3p": {"electrons_per_atom": 3.6, "centre_eV": -5.52, "lower_mark_eV": -7.6, "upper_mark_eV": -3.0}}, "states_at_the_fermi_level_per_eV_per_atom": 0.47, "mean_states_per_eV_per_atom_in_ranges_from_the_fermi_level": {"−1.5 to 0 eV": 0.37, "−0.3 to 0 eV": 0.38, "0 to 0.3 eV": 0.53, "0 to 1.5 eV": 0.58}, "shares_at_the_fermi_level_percent": {"Ta 5d": 84, "P 3p": 7, "the rest": 9}, "states_at_the_fermi_level_per_eV_per_atom_of_its_element": {"Ta 5d": 0.63, "P 3p": 0.091}}, "structure": {"cell": {"a": 25.36, "b": 3.409, "c": 11.481}, "sites": [["Ta", "4c", 0.0003, 0.25, 0.1061], ["Ta", "4c", 0.0362, 0.25, 0.4176], ["Ta", "4c", 0.0453, 0.25, 0.6938], ["Ta", "4c", 0.1523, 0.25, 0.5601], ["Ta", "4c", 0.177, 0.25, 0.9602], ["Ta", "4c", 0.2388, 0.25, 0.3477], ["Ta", "4c", 0.2751, 0.25, 0.6245], ["Ta", "4c", 0.363, 0.25, 0.8461], ["Ta", "4c", 0.3756, 0.25, 0.2888], ["Ta", "4c", 0.3999, 0.25, 0.5679], ["P", "4c", 0.0733, 0.25, 0.9172], ["P", "4c", 0.1566, 0.25, 0.1883], ["P", "4c", 0.1979, 0.25, 0.7487], ["P", "4c", 0.2794, 0.25, 0.0051], ["P", "4c", 0.4225, 0.25, 0.0522], ["P", "4c", 0.4513, 0.25, 0.7502]], "relaxed_in": "r²SCAN", "starting_structure": "a calculated one from the Materials Project"}, "ground_state": {"method": "r²SCAN", "program": "our DFT code", "energy_above_hull_meV_per_atom": 32, "magnetic_order": "none"}, "notes_on_the_results": {"notes": ["Within 1.5 eV of the Fermi level the density of states, per eV and atom and averaged over about 0.1 eV, is highest (0.69) at the upper end of that range. Within 1.5 eV of the Fermi level it is lowest (0.28) at −0.85 eV."]}, "run_times": {"this_property": ["Our DFT code, r²SCAN single point with density of states (64 atoms, 90 k-points, 342-point k-mesh for the density of states): 12 min on 16 vCPUs (AMD EPYC)."]}}